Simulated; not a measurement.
{"material": "amorphous SiO₂/largely crystalline HfO₂ with an oxide layer of 50% La and 50% Nb, at 10.9×10¹⁴ cations/cm²", "family": "thinner and thicker dipole layers between amorphous silica and largely crystalline hafnia", "design": {"dopant": "La", "codopant": "Nb", "share": 50, "cations": 12}, "added_cations_1e14_per_cm2": {"La": 5.44, "Nb": 5.44}, "method": "Learned potentials made this structure. NEP89 quenched the two films, and PET-MAD relaxed them, and then, with every mass set to 25 u, melted the middle of the stack at 5000 K, held it at 3200 K for 4.5 ps, cooled it to 1400 K in 9 ps and then to 100 K, and relaxed it. r²SCAN at 500 eV (PAW, Γ point, dipole correction) then relaxed it for up to 12 steps, towards 0.12 eV/Å. Atoms tagged 0 stayed where the potentials put them, and those tagged 2 moved as one body. The undoped stacks' and crystalline oxides' values were calculated beforehand in the DFT code, with the same PAW files. A threshold shift is the vacuum step of a blank, which is the same stack with a layer of HfO₂, less this stack's. The blank's layer has as many cations as this one. What HSE06 adds to the blank is taken from a blank with eight. No cell was tested for whether bonds still join the silica to the hafnia.", "check_against_measurements": "At this dose the method failed its check. With La, Al and Y, mean shifts from the blank were 0.37 V off, where predicting no shift gives 0.29, though the three came out in the measured order. From the stack with no layer, which wasn't the check's zero, they were 0.20 V off. The measured values were interpolated or scaled from other doses, and the other elements and quantities are unchecked at this one. Measured with La alone, in other stacks: −55 mV for each 10¹⁴/cm² (Suarez-Segovia et al., IEEE Electron Device Letters), and −0.35 V from a cap of unknown dose (Sato et al., VLSI Symposium 2008). No measured shift was compared for Nb.", "limits": "There is no silicon channel, gate metal or fixed charge, and the layer was put at the interface by hand. The potentials have no explicit long-range electrostatics. PET-MAD's energies favour large dipoles more than r²SCAN's do, so it probably exaggerates differences between layers. The slab's free faces can set its gap. The melt's height is fixed by an assumed volume for each oxide, which the added thickness mostly repeats.", "note": "This is one small glass. Its step scatters from glass to glass by 0.6 to 1.2 V, depending on the layer, so only the mean of many is a prediction. A state's shares are as the DFT code divides it among the atoms, and another division would give other shares.", "zero_of_the_shifts": "The blank only adds HfO₂ to HfO₂, which should shift nothing, yet its vacuum step lies 0.41 ± 0.05 V from that of the stack with no layer, for an unknown cause. So the zero of these shifts is unsure by about that much, and those from the blank were mostly more negative than the measured ones.", "threshold_shift_of_all_cells_V": {"mean": -0.447, "standard_error": 0.075, "cells": 128, "mean_from_the_stack_with_no_layer": -0.037}, "r2SCAN": {"vacuum_step_hafnia_less_silica_eV": -0.434, "slab_gap_eV": 3.575, "highest_filled_state_shares": {"O": 0.96, "Si": 0.0, "Hf": 0.04, "La": 0.0, "Nb": 0.0}, "lowest_empty_state_shares": {"O": 0.31, "Si": 0.0, "Hf": 0.02, "La": 0.03, "Nb": 0.64}, "threshold_shift_V": -1.405, "largest_force_left_eV_per_angstrom": 0.109, "dopants": {"La": {"effective_coordination_number": 5.66, "oxygen_bond_angstrom": 2.413, "share_of_its_oxygens_on_Si": 0.38, "share_of_its_oxygens_on_Hf": 0.28}, "Nb": {"effective_coordination_number": 4.53, "oxygen_bond_angstrom": 1.92, "share_of_its_oxygens_on_Si": 0.2, "share_of_its_oxygens_on_Hf": 0.32}}, "Si_O_Si_bridges": 42, "oxygens_on_one_Si": 12, "O_O_bonds": 0}, "structure_from_the_learned_potentials": {"cell_angstrom": [10.5, 10.5, 31.0], "elements": "O O O O O Si Si O O O O O O O Si O O Si O O O Si Si Si Si O O Si O O O Si O Si O O O O O O O Si O O O Si O Si O O Si Si O O Si O Si O O Si Si O O O Si O Si O O Si O Si O O O O Hf Hf O Hf Hf O O O O O O O O Hf O O Hf Hf O Hf O Hf Hf O O O Hf O Hf Hf O Hf O Hf O O O O Hf O Hf Hf O Hf O Hf O Hf O O O O O O O O O O O O O O O Hf Hf Hf O O O O La Nb O La O O O O O O O Nb Nb O O O O La Nb O O O O O O O La La Nb O Nb La O O", "tags": "000100001100000111100001011101001111100100100110101111101101001110011110211212212211111222212122211111211222112122121222111211122212112221212112111111111111111111111111111111111111", "positions_angstrom": [[8.595, 2.858, 5.122], [7.49, 2.323, 7.433], [4.572, 2.184, 7.717], [4.824, 6.645, 11.935], [8.938, 7.068, 8.374], [7.246, 3.088, 6.024], [4.482, 1.883, 6.128], [7.182, 4.684, 6.306], [7.99, 3.188, 11.614], [3.097, 10.401, 10.414], [0.291, 10.341, 7.787], [3.583, 8.041, 5.671], [9.866, 8.601, 6.081], [5.073, 6.066, 6.235], [10.054, 2.414, 5.725], [10.244, 4.57, 11.636], [2.252, 5.67, 12.222], [4.352, 3.069, 9.162], [3.262, 2.362, 10.083], [5.875, 2.416, 5.444], [7.478, 7.368, 6.272], [3.532, 6.531, 6.275], [8.811, 2.454, 8.355], [5.413, 7.956, 11.103], [6.568, 6.095, 6.809], [9.015, 3.74, 9.282], [1.754, 8.317, 9.903], [2.564, 1.317, 11.089], [2.935, 6.519, 7.795], [3.302, 7.373, 14.05], [10.207, 0.818, 5.387], [3.209, 9.513, 6.258], [3.807, 4.627, 9.211], [0.596, 8.624, 11.003], [0.95, 9.479, 12.31], [0.975, 1.504, 11.037], [8.944, 1.134, 9.301], [2.65, 5.409, 5.461], [6.499, 6.269, 8.43], [5.791, 3.066, 10.001], [4.184, 0.282, 5.883], [2.167, 3.931, 6.002], [1.224, 5.547, 9.786], [8.343, 9.506, 7.9], [10.048, 2.59, 7.335], [7.664, 6.74, 9.453], [5.748, 3.427, 12.78], [9.527, 10.202, 8.797], [8.106, 5.68, 10.606], [0.786, 3.398, 5.299], [3.624, 6.172, 12.994], [1.775, 0.199, 16.502], [9.885, 9.414, 10.183], [4.401, 8.245, 9.888], [0.878, 5.732, 11.358], [2.064, 4.099, 7.636], [3.104, 9.117, 9.461], [2.571, 10.139, 17.808], [1.741, 9.798, 5.663], [8.884, 4.274, 10.776], [8.673, 8.107, 7.105], [3.147, 9.31, 7.861], [0.114, 7.145, 11.497], [5.455, 9.155, 12.197], [6.367, 10.406, 12.83], [3.262, 2.797, 5.597], [2.335, 5.307, 8.707], [6.903, 7.807, 10.437], [6.293, 1.094, 11.679], [6.345, 2.688, 11.492], [7.913, 10.13, 13.026], [0.245, 10.005, 6.197], [3.945, 2.762, 25.811], [5.282, 4.375, 20.271], [1.681, 3.234, 18.525], [1.503, 2.762, 25.871], [8.897, 0.97, 21.723], [2.652, 4.511, 25.446], [9.153, 8.011, 23.857], [1.062, 9.721, 20.507], [0.064, 6.26, 24.347], [9.193, 9.766, 25.807], [5.017, 6.346, 22.181], [0.06, 4.508, 20.352], [4.376, 8.867, 16.003], [5.024, 9.742, 22.2], [10.427, 2.06, 14.24], [9.193, 2.765, 25.81], [6.751, 2.763, 25.864], [2.652, 1.011, 25.445], [6.432, 1.014, 24.046], [7.537, 0.85, 20.075], [7.898, 4.513, 25.438], [3.864, 4.654, 21.669], [1.503, 9.759, 25.87], [0.066, 2.763, 24.341], [9.155, 1.019, 23.853], [1.035, 2.606, 20.339], [3.596, 1.041, 21.76], [4.955, 0.977, 20.297], [10.339, 7.985, 20.42], [2.339, 8.146, 19.877], [2.652, 8.01, 25.447], [5.023, 2.727, 22.22], [1.068, 6.349, 20.413], [5.314, 6.263, 24.337], [6.428, 4.514, 24.047], [7.899, 8.012, 25.439], [7.737, 9.761, 22.043], [6.199, 2.575, 20.4], [3.905, 1.014, 23.859], [2.57, 3.01, 21.582], [6.752, 6.264, 25.862], [3.945, 9.766, 25.816], [8.804, 7.954, 21.687], [3.904, 8.017, 23.86], [3.666, 7.99, 21.758], [7.902, 1.014, 25.436], [1.18, 1.012, 24.055], [0.068, 9.761, 24.34], [7.592, 8.316, 20.005], [9.147, 4.535, 21.798], [10.319, 6.26, 22.243], [5.314, 2.763, 24.338], [4.999, 6.97, 17.633], [2.487, 6.29, 21.88], [10.322, 2.637, 22.17], [1.178, 4.514, 24.06], [1.505, 6.26, 25.878], [3.948, 6.263, 25.814], [10.298, 9.863, 22.152], [6.753, 9.764, 25.865], [2.582, 7.239, 16.98], [2.48, 9.678, 21.99], [9.15, 4.519, 23.854], [3.901, 4.517, 23.857], [9.193, 6.262, 25.818], [7.853, 2.933, 21.521], [1.18, 8.007, 24.058], [6.261, 9.768, 20.516], [5.314, 9.764, 24.341], [3.82, 8.589, 18.224], [5.078, 1.53, 16.516], [6.43, 8.014, 24.048], [1.284, 9.338, 15.678], [7.514, 10.444, 16.247], [4.197, 2.7, 14.668], [0.63, 7.82, 16.887], [6.228, 3.855, 15.64], [9.801, 0.835, 12.383], [7.931, 6.065, 21.363], [10.198, 0.944, 20.091], [2.193, 0.919, 20.269], [4.203, 5.113, 14.064], [2.824, 5.306, 19.595], [9.058, 2.611, 17.393], [4.838, 8.227, 20.088], [2.168, 4.895, 17.818], [10.322, 2.906, 15.848], [6.024, 6.749, 15.115], [2.693, 0.946, 15.388], [9.987, 7.104, 15.811], [3.696, 4.901, 16.66], [7.051, 5.064, 13.958], [4.355, 6.663, 15.827], [6.626, 2.919, 18.461], [0.485, 1.149, 16.823], [5.586, 9.769, 18.208], [0.725, 6.156, 18.254], [1.195, 4.097, 16.092], [5.466, 0.277, 14.158], [7.695, 5.409, 17.787], [6.367, 6.342, 19.512], [8.902, 0.301, 18.026], [5.694, 10.366, 16.334], [3.155, 1.354, 12.606], [7.499, 3.785, 17.063], [2.995, 9.741, 13.775], [10.417, 9.065, 18.101], [8.811, 4.053, 15.369]]}, "structure_after_r2SCAN": {"cell_angstrom": [10.5, 10.5, 31.0], "elements": "O O O O O Si Si O O O O O O O Si O O Si O O O Si Si Si Si O O Si O O O Si O Si O O O O O O O Si O O O Si O Si O O Si Si O O Si O Si O O Si Si O O O Si O Si O O Si O Si O O O O Hf Hf O Hf Hf O O O O O O O O Hf O O Hf Hf O Hf O Hf Hf O O O Hf O Hf Hf O Hf O Hf O O O O Hf O Hf Hf O Hf O Hf O Hf O O O O O O O O O O O O O O O Hf Hf Hf O O O O La Nb O La O O O O O O O Nb Nb O O O O La Nb O O O O O O O La La Nb O Nb La O O", "tags": "000100001100000111100001011101001111100100100110101111101101001110011110211212212211111222212122211111211222112122121222111211122212112221212112111111111111111111111111111111111111", "positions_angstrom": [[8.595, 2.858, 5.122], [7.49, 2.323, 7.433], [4.572, 2.184, 7.717], [4.854, 6.637, 11.775], [8.938, 7.068, 8.374], [7.246, 3.088, 6.024], [4.482, 1.883, 6.128], [7.182, 4.684, 6.306], [7.946, 3.158, 11.524], [3.097, 10.389, 10.43], [0.291, 10.341, 7.787], [3.583, 8.041, 5.671], [9.866, 8.601, 6.081], [5.073, 6.066, 6.235], [10.054, 2.414, 5.725], [10.224, 4.538, 11.55], [2.249, 5.637, 11.974], [4.341, 3.103, 9.117], [3.245, 2.356, 9.977], [5.875, 2.416, 5.444], [7.478, 7.368, 6.272], [3.532, 6.531, 6.275], [8.811, 2.454, 8.355], [5.42, 7.982, 10.992], [6.568, 6.095, 6.809], [8.964, 3.783, 9.224], [1.754, 8.302, 9.907], [2.476, 1.346, 10.954], [2.935, 6.519, 7.795], [3.15, 7.479, 13.701], [10.207, 0.818, 5.387], [3.209, 9.513, 6.258], [3.78, 4.657, 9.245], [0.558, 8.597, 10.969], [0.886, 9.494, 12.24], [0.896, 1.447, 10.745], [8.933, 1.132, 9.299], [2.65, 5.409, 5.461], [6.499, 6.269, 8.43], [5.801, 3.16, 9.881], [4.184, 0.282, 5.883], [2.167, 3.931, 6.002], [1.11, 5.575, 9.649], [8.343, 9.506, 7.9], [10.048, 2.59, 7.335], [7.67, 6.745, 9.44], [5.671, 3.529, 12.606], [9.527, 10.202, 8.797], [8.064, 5.679, 10.614], [0.786, 3.398, 5.299], [3.556, 6.241, 12.745], [1.602, 0.406, 16.238], [9.846, 9.361, 10.142], [4.402, 8.246, 9.788], [0.814, 5.718, 11.236], [2.064, 4.099, 7.636], [3.089, 9.122, 9.452], [2.323, 10.267, 17.553], [1.741, 9.798, 5.663], [8.845, 4.262, 10.736], [8.673, 8.107, 7.105], [3.147, 9.31, 7.861], [0.055, 7.124, 11.452], [5.407, 9.18, 12.069], [6.269, 10.481, 12.638], [3.262, 2.797, 5.597], [2.335, 5.307, 8.707], [6.93, 7.851, 10.384], [6.135, 1.149, 11.486], [6.294, 2.74, 11.373], [7.816, 10.229, 12.828], [0.245, 10.005, 6.197], [3.66, 2.955, 25.38], [4.985, 4.565, 19.878], [1.435, 3.423, 18.104], [1.218, 2.954, 25.44], [8.632, 1.162, 21.298], [2.368, 4.704, 25.015], [8.868, 8.204, 23.426], [0.817, 9.906, 20.034], [-0.221, 6.453, 23.916], [8.908, 9.959, 25.376], [4.747, 6.533, 21.759], [-0.231, 4.695, 19.909], [4.17, 9.039, 15.694], [4.752, 9.939, 21.771], [10.273, 2.267, 13.91], [8.908, 2.958, 25.379], [6.466, 2.956, 25.433], [2.366, 1.204, 25.014], [6.147, 1.206, 23.615], [7.274, 1.051, 19.64], [7.614, 4.705, 25.007], [3.575, 4.85, 21.257], [1.218, 9.952, 25.439], [-0.219, 2.956, 23.91], [8.87, 1.212, 23.422], [0.772, 2.808, 19.927], [3.333, 1.232, 21.327], [4.695, 1.181, 19.868], [10.098, 8.164, 20.018], [2.1, 8.287, 19.46], [2.367, 8.202, 25.016], [4.746, 2.908, 21.8], [0.794, 6.525, 20.019], [5.029, 6.456, 23.906], [6.143, 4.706, 23.616], [7.614, 8.205, 25.008], [7.466, 9.972, 21.631], [5.934, 2.783, 20.013], [3.62, 1.206, 23.428], [2.293, 3.205, 21.173], [6.467, 6.456, 25.432], [3.66, 9.958, 25.386], [8.555, 8.166, 21.27], [3.618, 8.21, 23.429], [3.399, 8.169, 21.341], [7.617, 1.206, 25.006], [0.896, 1.205, 23.624], [-0.218, 9.953, 23.909], [7.358, 8.511, 19.606], [8.876, 4.715, 21.379], [10.059, 6.431, 21.819], [5.03, 2.956, 23.907], [4.807, 7.12, 17.293], [2.206, 6.488, 21.486], [10.056, 2.837, 21.742], [0.894, 4.706, 23.629], [1.22, 6.453, 25.447], [3.663, 6.456, 25.383], [10.027, 10.052, 21.702], [6.468, 9.956, 25.434], [2.391, 7.385, 16.582], [2.213, 9.857, 21.532], [8.865, 4.712, 23.424], [3.616, 4.71, 23.426], [8.908, 6.455, 25.388], [7.576, 3.114, 21.147], [0.895, 8.2, 23.627], [6.003, 9.957, 20.096], [5.029, 9.957, 23.91], [3.601, 8.725, 17.879], [5.202, 1.732, 16.244], [6.145, 8.207, 23.617], [1.129, 9.577, 15.358], [7.366, 10.333, 15.91], [4.123, 2.857, 14.496], [0.439, 8.045, 16.556], [6.079, 4.188, 15.385], [9.756, 0.832, 12.223], [7.678, 6.263, 20.981], [9.939, 1.15, 19.668], [1.925, 1.129, 19.861], [4.106, 5.242, 13.87], [2.556, 5.465, 19.232], [8.892, 2.838, 17.01], [4.616, 8.369, 19.701], [1.948, 5.09, 17.438], [10.168, 3.145, 15.496], [5.839, 7.018, 14.776], [2.652, 1.134, 15.242], [9.805, 7.415, 15.432], [3.527, 5.037, 16.366], [6.884, 5.344, 13.648], [4.184, 6.79, 15.514], [6.542, 3.369, 18.19], [0.315, 1.375, 16.482], [5.36, 9.925, 17.891], [0.499, 6.371, 17.85], [1.022, 4.373, 15.681], [5.342, 0.389, 13.924], [7.656, 5.769, 17.387], [6.179, 6.482, 19.141], [8.699, 0.532, 17.641], [5.566, 10.48, 16.027], [2.965, 1.502, 12.488], [7.409, 4.123, 16.732], [2.924, 9.871, 13.609], [10.245, 9.318, 17.773], [8.674, 4.302, 14.992]]}, "run_times": ["melt and quench of 2 cells with the learned potential PET-MAD, 64 runs (180 atoms): 2,250 to 5,180 s each on 4 vCPUs (AMD EPYC, Intel Xeon).", "r²SCAN relaxation, 128 runs (180 atoms): 137 to 967 s each on 16 vCPUs (AMD EPYC, Intel Xeon).", "HSE06 single point, 4 runs (180 atoms): 591 to 1,078 s each on 16 vCPUs (AMD EPYC, Intel Xeon)."]}